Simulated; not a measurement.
{"material": "amorphous SiO₂/largely crystalline HfO₂ with an oxide layer of 50% Ga and 50% Nb", "family": "dipole layers between amorphous silica and largely crystalline hafnia", "design": {"dopant": "Ga", "codopant": "Nb", "share": 50}, "added_cations_1e14_per_cm2": {"Ga": 3.63, "Nb": 3.63}, "method": "Learned potentials made this structure. NEP89 quenched the two films, and PET-MAD relaxed them, and then, with every mass set to 25 u, melted the middle of the stack at 5000 K, held it at 3200 K for 4.5 ps, cooled it to 1400 K in 9 ps and then to 100 K, and relaxed it. r²SCAN at 500 eV (PAW, Γ point, dipole correction) then relaxed it for up to 12 steps, towards 0.12 eV/Å. Atoms tagged 0 stayed where the potentials put them, and those tagged 2 moved as one body. The undoped stacks' and crystalline oxides' values were calculated beforehand in the DFT code, with the same PAW files. A threshold shift is the vacuum step of a blank, which is the same stack with a layer of HfO₂, less this stack's.", "check_against_measurements": "This method missed its check: for six elements, differences between mean shifts were 0.32 V off, where 0.25 was allowed and predicting no change gives 0.44. That supports a large change's direction, and not its size. The other quantities are unchecked. No measured shift was compared for Ga. No measured shift was compared for Nb.", "limits": "There is no silicon channel, gate metal or fixed charge, and the layer was put at the interface by hand. The potentials have no explicit long-range electrostatics. PET-MAD's energies favour large dipoles more than r²SCAN's do, so it probably exaggerates differences between layers. The slab's free faces can set its gap. The melt's height is fixed by an assumed volume for each oxide, which the added thickness mostly repeats.", "note": "This is one small glass. Its step scatters from glass to glass by 0.6 to 1.2 V, depending on the layer, so only the mean of many is a prediction. A state's shares are as the DFT code divides it among the atoms, and another division would give other shares.", "zero_of_the_shifts": "The blank only adds HfO₂ to HfO₂, which should shift nothing, yet its vacuum step lies 0.26 ± 0.05 V from that of the stack with no layer, for an unknown cause. So the zero of these shifts is unsure by about that much, and those from the blank were mostly more negative than the measured ones. This layer's mean shift is negative from the blank and positive from the stack with no layer, so the calculation doesn't show which way it moves a threshold.", "threshold_shift_of_all_cells_V": {"mean": -0.053, "standard_error": 0.07, "cells": 127, "mean_from_the_stack_with_no_layer": 0.209}, "r2SCAN": {"vacuum_step_hafnia_less_silica_eV": -1.45, "slab_gap_eV": 3.071, "highest_filled_state_shares": {"O": 0.94, "Si": 0.0, "Hf": 0.06, "Ga": 0.0, "Nb": 0.0}, "lowest_empty_state_shares": {"O": 0.31, "Si": 0.01, "Hf": 0.02, "Ga": 0.01, "Nb": 0.64}, "threshold_shift_V": 0.434, "largest_force_left_eV_per_angstrom": 0.099, "dopants": {"Ga": {"effective_coordination_number": 3.57, "oxygen_bond_angstrom": 1.836, "share_of_its_oxygens_on_Si": 0.46, "share_of_its_oxygens_on_Hf": 0.38}, "Nb": {"effective_coordination_number": 5.07, "oxygen_bond_angstrom": 1.948, "share_of_its_oxygens_on_Si": 0.47, "share_of_its_oxygens_on_Hf": 0.42}}, "Si_O_Si_bridges": 40, "oxygens_on_one_Si": 16, "O_O_bonds": 0}, "structure_from_the_learned_potentials": {"cell_angstrom": [10.5, 10.5, 29.0], "elements": "O Si O O O Si Si Si Si O O Si O O O O Si O O O O O O Si O Si O O O O O Si O O O O Si O O Si O O Si O Si Si O O O Si Si Si Si O Si Si O Si O O O Si Si O O O O O O O O O O Hf O O O Hf Hf Hf O O O Hf O O O O Hf Hf Hf Hf O Hf Hf O O O O O Hf Hf O O O Hf Hf Hf O O O O O O O Hf O O O O O O O Hf O O Hf Hf Hf O O Hf O O O O Hf O O O O O O Hf O Ga O Nb O O O Ga O Nb O Nb O Nb O Ga Ga O O O O O O O", "tags": "100111011111110000011000110101110111101010111000010100011101000001110001222211122121211111112122112221212221222211121112211212122111221122112212111111111111111111111111", "positions_angstrom": [[4.544, 0.701, 12.333], [4.524, 10.298, 5.69], [1.972, 4.996, 6.236], [5.487, 8.988, 9.264], [9.482, 7.81, 15.479], [5.587, 4.059, 13.816], [3.104, 3.962, 6.806], [10.441, 6.236, 13.254], [6.085, 1.375, 12.577], [0.873, 8.008, 10.403], [0.676, 5.694, 11.892], [1.415, 7.198, 11.72], [3.3, 10.395, 9.717], [7.278, 5.007, 10.801], [4.598, 0.019, 7.328], [3.506, 0.895, 5.027], [0.924, 6.164, 6.701], [7.426, 4.479, 6.083], [9.435, 8.549, 8.4], [2.463, 2.734, 16.33], [8.966, 5.421, 16.465], [1.912, 10.171, 6.632], [0.801, 6.593, 8.27], [9.848, 1.529, 6.034], [2.238, 9.976, 12.857], [8.262, 7.504, 14.388], [3.828, 8.836, 5.466], [3.597, 0.713, 14.749], [4.62, 3.964, 6.139], [4.699, 5.152, 10.394], [7.086, 6.858, 9.0], [10.353, 7.45, 9.247], [3.237, 8.404, 7.984], [5.406, 5.494, 12.922], [3.596, 6.807, 18.238], [6.927, 0.952, 11.273], [3.753, 10.223, 13.479], [7.57, 10.186, 7.283], [8.397, 10.471, 16.056], [2.565, 8.672, 6.51], [9.388, 0.347, 12.005], [9.697, 3.078, 6.441], [5.884, 5.688, 11.329], [9.354, 6.414, 9.97], [6.567, 8.07, 9.996], [2.15, 1.126, 5.91], [9.974, 0.565, 7.347], [9.91, 5.659, 6.317], [6.497, 2.114, 6.67], [4.622, 4.103, 9.182], [7.138, 0.727, 6.1], [8.211, 0.035, 10.912], [8.919, 4.444, 6.789], [8.658, 4.427, 8.407], [4.135, 9.626, 8.613], [8.063, 5.584, 9.463], [7.738, 8.999, 10.651], [2.264, 1.439, 15.358], [6.092, 4.233, 8.285], [2.994, 7.104, 11.974], [2.488, 2.455, 6.806], [8.942, 10.105, 8.165], [6.124, 3.7, 6.742], [1.508, 7.546, 6.027], [8.492, 1.073, 5.255], [5.927, 7.298, 11.285], [8.814, 0.48, 9.505], [0.592, 7.759, 13.05], [3.309, 4.565, 8.271], [6.03, 0.002, 5.154], [0.724, 1.404, 5.177], [4.38, 2.629, 9.79], [3.585, 2.752, 22.155], [5.335, 3.869, 22.437], [0.088, 5.279, 21.955], [5.329, 5.24, 23.905], [1.78, 9.391, 20.292], [7.188, 0.114, 19.855], [7.076, 5.585, 19.844], [7.088, 1.286, 23.546], [7.086, 0.03, 21.964], [8.814, 9.486, 20.257], [1.834, 10.49, 23.918], [5.517, 2.913, 18.288], [7.083, 8.003, 22.147], [5.394, 9.365, 20.333], [0.14, 6.831, 18.226], [10.428, 4.193, 18.446], [1.851, 8.077, 18.596], [3.607, 0.177, 19.885], [10.438, 5.654, 19.901], [1.617, 3.034, 18.417], [3.574, 5.28, 21.955], [8.898, 2.836, 18.863], [8.839, 3.868, 22.439], [8.832, 5.243, 23.906], [2.066, 1.406, 19.556], [5.371, 4.142, 20.203], [8.841, 10.49, 23.916], [5.336, 10.491, 23.919], [5.333, 9.121, 22.446], [3.577, 5.412, 19.815], [3.582, 0.028, 21.962], [1.774, 5.141, 16.85], [0.088, 2.753, 22.157], [3.579, 6.531, 23.54], [1.836, 3.87, 22.443], [0.037, 0.208, 19.804], [0.087, 0.031, 21.958], [0.082, 8.005, 22.15], [5.339, 2.433, 23.966], [1.828, 7.683, 23.97], [8.771, 4.146, 20.38], [5.326, 6.694, 20.147], [5.162, 1.399, 19.618], [3.587, 1.284, 23.546], [6.785, 4.282, 14.865], [8.717, 6.623, 20.022], [7.282, 4.133, 18.219], [1.838, 2.433, 23.973], [5.333, 7.681, 23.968], [6.826, 0.907, 13.913], [7.4, 1.562, 18.322], [7.08, 6.534, 23.535], [10.465, 1.694, 18.272], [7.078, 5.279, 21.951], [5.243, 8.06, 18.662], [8.834, 9.121, 22.442], [0.088, 1.282, 23.546], [6.644, 6.652, 17.933], [6.557, 9.587, 18.085], [10.445, 9.587, 16.205], [7.09, 2.754, 22.152], [8.829, 7.683, 23.967], [5.868, 2.98, 12.644], [1.842, 4.107, 20.224], [1.831, 9.121, 22.443], [3.581, 8.004, 22.156], [0.232, 9.483, 18.219], [1.466, 0.342, 16.194], [1.832, 5.241, 23.917], [8.837, 2.434, 23.973], [5.468, 1.706, 16.717], [0.082, 6.535, 23.54], [3.652, 6.218, 15.067], [3.321, 1.427, 10.592], [3.579, 9.336, 18.378], [0.298, 6.294, 16.381], [10.211, 10.361, 14.266], [3.56, 3.83, 18.33], [8.825, 6.327, 13.391], [8.338, 10.41, 14.15], [4.156, 3.72, 14.506], [3.52, 4.652, 16.08], [4.47, 8.831, 13.778], [0.774, 0.648, 12.712], [0.523, 5.557, 14.589], [7.12, 5.469, 16.429], [6.991, 6.943, 15.25], [6.805, 0.478, 16.838], [3.989, 7.1, 13.486], [5.23, 4.661, 16.841], [1.827, 6.656, 20.058], [1.636, 1.568, 11.306], [1.371, 1.875, 14.009], [8.889, 1.446, 20.293], [1.313, 7.954, 16.379], [7.83, 8.784, 13.568]]}, "structure_after_r2SCAN": {"cell_angstrom": [10.5, 10.5, 29.0], "elements": "O Si O O O Si Si Si Si O O Si O O O O Si O O O O O O Si O Si O O O O O Si O O O O Si O O Si O O Si O Si Si O O O Si Si Si Si O Si Si O Si O O O Si Si O O O O O O O O O O Hf O O O Hf Hf Hf O O O Hf O O O O Hf Hf Hf Hf O Hf Hf O O O O O Hf Hf O O O Hf Hf Hf O O O O O O O Hf O O O O O O O Hf O O Hf Hf Hf O O Hf O O O O Hf O O O O O O Hf O Ga O Nb O O O Ga O Nb O Nb O Nb O Ga Ga O O O O O O O", "tags": "100111011111110000011000110101110111101010111000010100011101000001110001222211122121211111112122112221212221222211121112211212122111221122112212111111111111111111111111", "positions_angstrom": [[4.497, 0.704, 12.351], [4.524, 10.298, 5.69], [1.972, 4.996, 6.236], [5.472, 8.982, 9.274], [9.4, 7.811, 15.47], [5.524, 4.05, 13.81], [3.104, 3.962, 6.806], [10.377, 6.253, 13.235], [6.037, 1.376, 12.564], [0.856, 8.014, 10.404], [0.639, 5.707, 11.888], [1.382, 7.204, 11.726], [3.287, 10.416, 9.694], [7.284, 5.008, 10.805], [4.598, 0.019, 7.328], [3.506, 0.895, 5.027], [0.924, 6.164, 6.701], [7.426, 4.479, 6.083], [9.435, 8.549, 8.4], [2.399, 2.727, 16.331], [8.886, 5.4, 16.476], [1.912, 10.171, 6.632], [0.801, 6.593, 8.27], [9.848, 1.529, 6.034], [2.183, 9.991, 12.887], [8.181, 7.513, 14.376], [3.828, 8.836, 5.466], [3.549, 0.685, 14.781], [4.62, 3.964, 6.139], [4.706, 5.154, 10.386], [7.081, 6.854, 9.001], [10.35, 7.45, 9.244], [3.237, 8.404, 7.984], [5.381, 5.486, 12.916], [3.499, 6.766, 18.241], [6.87, 0.952, 11.253], [3.705, 10.226, 13.487], [7.57, 10.186, 7.283], [8.321, 10.469, 16.067], [2.565, 8.672, 6.51], [9.329, 0.357, 12.009], [9.697, 3.078, 6.441], [5.884, 5.682, 11.331], [9.355, 6.41, 9.962], [6.56, 8.067, 9.996], [2.15, 1.126, 5.91], [9.974, 0.565, 7.347], [9.91, 5.659, 6.317], [6.497, 2.114, 6.67], [4.623, 4.104, 9.176], [7.138, 0.727, 6.1], [8.17, 0.046, 10.904], [8.919, 4.444, 6.789], [8.658, 4.427, 8.407], [4.135, 9.626, 8.613], [8.061, 5.584, 9.462], [7.723, 9.003, 10.645], [2.215, 1.42, 15.372], [6.092, 4.233, 8.285], [2.96, 7.121, 11.98], [2.488, 2.455, 6.806], [8.942, 10.105, 8.165], [6.124, 3.7, 6.742], [1.508, 7.546, 6.027], [8.492, 1.073, 5.255], [5.93, 7.291, 11.286], [8.788, 0.484, 9.499], [0.547, 7.77, 13.046], [3.309, 4.565, 8.271], [6.03, 0.002, 5.154], [0.724, 1.404, 5.177], [4.36, 2.637, 9.795], [3.474, 2.712, 22.161], [5.224, 3.829, 22.442], [-0.023, 5.239, 21.96], [5.217, 5.2, 23.911], [1.67, 9.349, 20.296], [7.082, 0.076, 19.863], [6.981, 5.546, 19.848], [6.976, 1.246, 23.552], [6.974, -0.01, 21.97], [8.701, 9.445, 20.251], [1.723, 10.45, 23.924], [5.402, 2.894, 18.277], [6.971, 7.963, 22.153], [5.289, 9.33, 20.335], [0.053, 6.779, 18.221], [10.358, 4.136, 18.456], [1.756, 8.041, 18.602], [3.507, 0.136, 19.896], [10.342, 5.605, 19.898], [1.532, 2.976, 18.425], [3.462, 5.24, 21.961], [8.804, 2.791, 18.869], [8.727, 3.828, 22.445], [8.72, 5.203, 23.912], [1.975, 1.361, 19.556], [5.277, 4.105, 20.194], [8.729, 10.45, 23.922], [5.224, 10.451, 23.925], [5.221, 9.081, 22.452], [3.478, 5.381, 19.821], [3.471, -0.012, 21.968], [1.681, 5.148, 16.805], [-0.024, 2.713, 22.163], [3.467, 6.491, 23.546], [1.724, 3.83, 22.449], [-0.071, 0.161, 19.81], [-0.024, -0.009, 21.964], [-0.03, 7.965, 22.156], [5.228, 2.393, 23.972], [1.716, 7.643, 23.976], [8.665, 4.105, 20.379], [5.228, 6.662, 20.148], [5.037, 1.369, 19.595], [3.475, 1.244, 23.552], [6.722, 4.253, 14.865], [8.622, 6.578, 20.018], [7.193, 4.093, 18.201], [1.727, 2.393, 23.979], [5.222, 7.641, 23.974], [6.79, 0.932, 13.899], [7.302, 1.519, 18.338], [6.969, 6.494, 23.541], [10.365, 1.638, 18.287], [6.967, 5.239, 21.956], [5.14, 8.028, 18.66], [8.722, 9.081, 22.448], [-0.024, 1.242, 23.552], [6.551, 6.632, 17.926], [6.446, 9.56, 18.08], [10.372, 9.603, 16.218], [6.978, 2.714, 22.158], [8.717, 7.643, 23.973], [5.804, 2.98, 12.627], [1.754, 4.056, 20.229], [1.72, 9.081, 22.449], [3.469, 7.964, 22.162], [0.118, 9.441, 18.226], [1.404, 0.346, 16.229], [1.721, 5.201, 23.923], [8.725, 2.394, 23.979], [5.388, 1.692, 16.711], [-0.03, 6.495, 23.546], [3.595, 6.217, 15.047], [3.294, 1.438, 10.587], [3.472, 9.3, 18.388], [0.2, 6.302, 16.362], [10.163, 10.4, 14.281], [3.461, 3.826, 18.319], [8.76, 6.368, 13.349], [8.295, 10.433, 14.158], [4.091, 3.724, 14.496], [3.428, 4.657, 16.069], [4.429, 8.835, 13.773], [0.727, 0.672, 12.714], [0.424, 5.551, 14.572], [7.037, 5.449, 16.433], [6.922, 6.915, 15.234], [6.718, 0.458, 16.847], [3.96, 7.103, 13.482], [5.145, 4.663, 16.832], [1.729, 6.615, 20.062], [1.628, 1.576, 11.332], [1.344, 1.87, 14.025], [8.784, 1.41, 20.306], [1.225, 7.963, 16.386], [7.749, 8.813, 13.59]]}, "run_times": ["melt and quench of 2 cells with the learned potential PET-MAD, 64 runs (168 atoms): 3,096 to 5,842 s each on 4 vCPUs (AMD EPYC, Intel Xeon).", "r²SCAN relaxation, 127 runs (168 atoms): 116 to 860 s each on 16 vCPUs (AMD EPYC, Intel Xeon).", "HSE06 single point, 4 runs (168 atoms): 423 to 811 s each on 16 vCPUs (AMD EPYC, Intel Xeon)."]}